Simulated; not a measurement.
{"formula": "NaAlGe", "space_group": "P4/nmm", "property": "relaxed structure and ground state", "method": {"name": "r²SCAN0", "program": "dft", "in_general": "The crystal is relaxed with density functional theory in a plane-wave PAW code, using r²SCAN0, a hybrid of r²SCAN with a quarter of exact exchange, with spin. DFT starts from a learned potential's guess (PET-MAD or PET-OMat) where that lies near the starting structure, and from the starting structure too where the guess goes far. A few collinear magnetic orders are tried wherever a moment survives, and the relaxation keeps the starting symmetry unless such an order lowers it. All this is at 0 K, for perfectly ordered crystals, without zero-point energy, spin–orbit coupling, a Hubbard U or long-range dispersion forces. Here r²SCAN relaxes each crystal first and searches its magnetic orders. r²SCAN0 then relaxes it again on a coarser k-mesh, and its energy is corrected to the usual mesh by the change that r²SCAN shows between the two. In HSE06, where we tested it, that leaves an error of about 2 meV per atom in an insulator, and up to 20 in a metal. Where both functionals give a crystal no moments and a gap of over 0.15 eV, and r²SCAN shows that the coarser mesh displaces its structure, that is corrected in the same way."}, "caution": "Some of these results are doubtful; see the notes after them.", "structure": {"origin_choice": 2, "cell": {"a": 4.129, "c": 7.346}, "sites": [["Na", "2c", 0.25, 0.25, 0.3623], ["Al", "2a", 0.75, 0.25, 0], ["Ge", "2c", 0.25, 0.25, 0.7879]], "relaxed_in": "r²SCAN0", "starting_structure": "a measured one from the Crystallography Open Database", "before_relaxation": {"space_group": "P4/nmm", "origin_choice": 2, "cell": {"a": 4.164, "c": 7.427}, "sites": [["Na", "2c", 0.25, 0.25, 0.382], ["Al", "2a", 0.75, 0.25, 0], ["Ge", "2c", 0.25, 0.25, 0.783]]}}, "values": {"volume_Å3_per_atom": 20.88, "density_g_per_cm3": 3.25, "formation_energy_eV_per_atom": -0.273, "band_gap_eV": 0.52, "least_direct_gap_eV": 0.52, "magnetic_order": "none"}, "measured": ["Measured at an unlisted temperature: a = 4.164 Å and c = 7.427 Å (Zeitschrift für Naturforschung B 34, 352, 1979; COD 7221266). The relaxed volume is 2.8% smaller. In the measured cell, the relaxed fractional coordinates put every atom within 0.15 Å of its measured place. One Na atom's 4 nearest Al in the measured crystal lie at a mean of 3.52 Å, and in the relaxed one the same atoms lie at a mean of 3.37 Å. One Na atom's 4 nearest Na in the measured crystal lie at a mean of 3.43 Å, and in the relaxed one the same atoms lie at a mean of 3.55 Å. Either the calculation or the measurement may be at fault, since published coordinates are often much less sure than the cell."], "notes_on_the_results": {"notes": ["Relaxed NaAlGe: space group P4/nmm, 6 atoms in the primitive cell, 20.88 Å³ per atom, 3.25 g/cm³", "Neighbours: Na has 5 Ge (4 at 3.12 and 1 at 3.13 Å), 4 Al at 3.37 Å and 4 Na at 3.55 Å. Al has 4 Ge at 2.59 Å, 4 Al at 2.92 Å and 4 Na at 3.37 Å. Ge has 4 Al at 2.59 Å and 5 Na (4 at 3.12 and 1 at 3.13 Å).", "DFT ends in this structure both from the starting structure and from a learned potential's guess. Those two relaxations were in r²SCAN, from whose result r²SCAN0 went on.", "Formation energy: −0.273 eV per atom, from bcc Na (space group Im-3m), fcc Al (space group Fm-3m) and Ge (space group Fd-3m).", "Magnetism: no moments.", "r²SCAN had relaxed the crystal to 21.06 Å³ per atom.", "Band gap (r²SCAN0): 0.52 eV, direct, at Γ. The valence bands are as high at a point near k = (0.09, 0, 0), to within 0.01 eV. Here k is in the reciprocal axes of the conventional cell. On this structure r²SCAN has no gap. r²SCAN0 is meant for wide gaps. In our tests, those that it put under 5 eV were 0.8 eV too wide on average."], "on_the_method": {"caveats": ["Here k is in the reciprocal axes of the conventional cell. On this structure r²SCAN has no gap. r²SCAN0 is meant for wide gaps. In our tests, those that it put under 5 eV were 0.8 eV too wide on average."]}}, "run_times": {"this_calculation": ["r²SCAN single point, 7 runs (6 atoms): from 6 s (294 k-points, light settings) to 12 s (720 k-points) on 4 vCPUs (AMD EPYC), summing to 59 s.", "r²SCAN relaxation, 2 runs (6 atoms): 10 s (128 k-points, 4 steps) and 14 s (294 k-points, 6 steps) on 4 vCPUs (Intel Xeon).", "r²SCAN0 relaxation (6 atoms, 108 k-points, 5 steps): 22 s on 16 vCPUs (AMD EPYC).", "r²SCAN single point with band energies, 3 runs (6 atoms, 384 k-points): from 6 s (bands at 28 k-points) to 15 s (bands at 160 k-points) on 4 vCPUs (AMD EPYC), summing to 27 s.", "r²SCAN single point with band energies (6 atoms, 384 k-points, bands at 538 k-points): 5 s on 16 vCPUs (AMD EPYC).", "r²SCAN0 single point (6 atoms, 128 k-points): 8 s on 16 vCPUs (AMD EPYC).", "r²SCAN0 single point with band energies, 6 runs (6 atoms, 128 k-points): from 11 s (bands at 3 k-points) to 26 s (bands at 5 k-points) on 16 vCPUs (AMD EPYC), summing to 99 s.", "Together these used 43 vCPU-minutes."]}}